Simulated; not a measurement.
{"title": "H(g) + CH₃* → CH₂* + H₂(g), at a surface C atom on otherwise H-covered diamond(110)", "sort": "abstraction by a radical", "process": "epitaxy on diamond from the vapour, or its doping, pretreatment or contamination", "equation": "H(g) + CH₃* → CH₂* + H₂(g)", "surface": "H-covered diamond(110): unreconstructed. Each dangling bond bears H, except at the reacting site. The site is two bonded surface atoms (C and C), of which the first bears CH₃ and the second H. The step takes place at the first of those two atoms. In the equation, * marks a group on the surface.", "molecules": ["atomic hydrogen"], "series": [{"series": "abstraction by a radical, as the face changes (reaction: H(g) + CH₃* → CH₂* + H₂(g); crystal: diamond; cover of the other sites: H; other atom's group: H; at a surface C atom)", "what_changes": "the face", "here": "(110)"}, {"series": "abstraction by a radical, as the reaction changes (crystal: diamond; face: (110); cover of the other sites: H; other atom's group: H; at a surface C atom)", "what_changes": "the reaction", "here": "H(g) + CH₃* → CH₂* + H₂(g)"}], "method": {"slab": "The slab has 4 atomic layers, and was built at the bulk's r²SCAN+rVV10 lattice constants. Its lowest layer is held, as is the underside's ending of H. The top's reconstruction and cover were chosen, and weren't tested against others. For this record DFT relaxed all but the 48 held atoms of the slab's 147 (C₉₇H₅₀), in a periodic cell of 10.06 by 10.67 Å at 90° (1.07 nm²) that is 22.5 Å high.", "dft": "Plane-wave PAW DFT in our DFT code, with a cutoff of 510 eV (around which the plane waves fade out), a 2×2 mesh of k-points shifted from Γ by 0.5 and 0.5 of a step, Gaussian smearing of 0.02 eV and a dipole correction. Each gas is one molecule in a box, at the same cutoff. Structures were converged on r²SCAN+rVV10's own forces, to 0.03 eV/Å unless a doubt says otherwise, by our optimiser, in which a learned potential only chooses the next point. Each energy is then a single point with a search for lower electronic states, magnetic ones included. The values in HSE06-D3(BJ), rev-vdW-DF2, RPBE and ωB97M-V are such single points on r²SCAN+rVV10's structures, and not those methods' own minima or saddles. RPBE has no dispersion term, so can put a state that dispersion binds, as it does a large adsorbed molecule, far too high.", "search": "Paths were searched with the potential PET-MAD (PET-MAD-S 1.6, learned from r²SCAN without spin), with D3(BJ) added. From 3 choices of reacting atoms it relaxed 112 poses with the bonds half made, tried to climb from 17 of them to saddles, and drove the bonds from 10 other starts, and found 9 paths, repeats included. 3 of the lowest paths were then tried in DFT. The record gives one that runs downhill from the gas if there is one, and otherwise the lowest, preferring those without side reactions. Each saddle has a negative curvature in DFT, and was followed down on both sides. A lower path, or another reaction altogether, may exist. Any barrier between the gas and the path's start wasn't searched for in DFT.", "clusters": "A value “on a cluster” is the slab's in ωB97M-V, plus the named method's less ωB97M-V's on C2H7, which is cut from each structure around the reacting atoms, with H on its 3 cut bonds. A gas is its own cluster. Those runs are our DFT code's, all-electron and scalar-relativistic, with the functionals in x2c-TZVPPall with added diffuse functions, and with no counterpoise correction. CCSD(T) is on restricted Hartree–Fock orbitals, with a frozen core and frozen natural orbitals, in x2c-TZVPPall, and MP2 adds the step to x2c-QZVPPall with diffuse functions, without extrapolating. Whatever the cluster leaves out, such as most of a molecule's binding by dispersion, stays the hybrid's. As a test of the cut, the change from r²SCAN+rVV10 to ωB97M-V in the barrier differs by 0.14 eV between cluster and slab, or 108% of that value.", "zero_point_terms": "They are harmonic, from the vibrations of 6 atoms at and around the reacting bonds, with all the others held. Each is for r²SCAN+rVV10's own states, and needn't suit a method whose value is between others.", "warnings": "The optimiser's points go through the program's interface for dynamics, which can warn of a trajectory's energy whenever the search jumps to an unrelated structure. A real change of electronic state at a given structure shows against its single point, and is then listed as a doubt."}, "known_errors": ["This sort of step missed our check against measurements. Against 3 measured activation energies for an H atom to take hydrogen from silicon or diamond, with zero-point terms added and the lowest of our mechanisms for each, r²SCAN+rVV10 was off by 0.15 eV on average (131% of their mean size), and too low in each. Most of that error is diamond's, as silicon has almost no barrier.", "In 94 random steps of this kind, a second search with two to four times the tries found a path more than 0.1 eV lower, or one with no barrier, in 6, where barriers averaged 1.0 eV. Six slower ones hadn't ended, and neither search can find a mechanism that wasn't among its routes.", "On our structures, mostly of non-metals, VASP's single points repeated 133 of r²SCAN+rVV10's barriers to 0.008 eV on average (1% of their mean size), and 159 reaction energies to 0.012 eV (1%). A finer k-mesh moved such values by under 0.01 eV on average (under 1%), and by 0.17 eV at most.", "Energies are electronic ones, extrapolated to no smearing, with no zero-point, thermal or entropy terms and no spin–orbit coupling. They hold for this slab and coverage, and the slab's size wasn't varied for this case."], "reacting_bonds": {"site_and_mechanism": "the radical bonds to the H atom", "bonds_to_form": ["H148–H147"], "bonds_to_break": ["C144–H147"]}, "outcome": "One saddle was found on the path.", "values": [{"quantity": "barrier", "definition": "The energy of the saddle less that of intermediate 1. That minimum lies above the reactants apart in ωB97M-V, so there the rise from the gas is larger.", "eV": {"r²SCAN+rVV10": 0.13, "CCSD(T) on a cluster": 0.29, "HSE06-D3(BJ)": 0.17, "rev-vdW-DF2": 0.09, "RPBE": 0.06, "ωB97M-V": 0.23}, "agreement": "The slab's 4 methods with dispersion span 0.14 eV, or 108% of r²SCAN+rVV10's value.", "zero_point_term_to_add_eV": {"r²SCAN+rVV10": -0.11}}, {"quantity": "saddle's energy from the gas", "definition": "The energy of the saddle less that of the reactants apart. It's negative where the saddle lies below the gas's level.", "eV": {"r²SCAN+rVV10": -0.05, "CCSD(T) on a cluster": 0.31, "HSE06-D3(BJ)": 0.13, "rev-vdW-DF2": -0.12, "RPBE": 0.1, "ωB97M-V": 0.29}, "agreement": "The slab's 4 methods with dispersion disagree on the sign, and span 0.41 eV. RPBE, without dispersion, has the opposite sign to r²SCAN+rVV10. CCSD(T) on a cluster has the opposite sign to r²SCAN+rVV10.", "zero_point_term_to_add_eV": {"r²SCAN+rVV10": -0.05}}, {"quantity": "reverse barrier", "definition": "The energy of the saddle less that of the path's end.", "eV": {"r²SCAN+rVV10": 0.62, "CCSD(T) on a cluster": 0.8, "HSE06-D3(BJ)": 0.59, "rev-vdW-DF2": 0.57, "RPBE": 0.7, "ωB97M-V": 0.74}, "agreement": "The slab's 4 methods with dispersion span 0.17 eV, or 27% of r²SCAN+rVV10's value.", "zero_point_term_to_add_eV": {"r²SCAN+rVV10": 0.0}}, {"quantity": "largest rise", "definition": "Each method's own largest rise from one state to a later one, between the reactants and the products, among the states that it calculated. In r²SCAN+rVV10 it's from intermediate 1 to the saddle.", "eV": {"r²SCAN+rVV10": 0.13, "CCSD(T) on a cluster": 0.31, "HSE06-D3(BJ)": 0.17, "rev-vdW-DF2": 0.09, "RPBE": 0.1, "ωB97M-V": 0.29}, "agreement": "The slab's 4 methods with dispersion span 0.20 eV, or 154% of r²SCAN+rVV10's value.", "zero_point_term_to_add_eV": {"r²SCAN+rVV10": -0.11}}, {"quantity": "adsorption energy", "definition": "The energy of intermediate 1 less that of the reactants apart. It's negative where the gas binds, before it reacts. Only places near the reacting sites were searched.", "eV": {"r²SCAN+rVV10": -0.18, "CCSD(T) on a cluster": 0.02, "HSE06-D3(BJ)": -0.04, "rev-vdW-DF2": -0.21, "RPBE": 0.04, "ωB97M-V": 0.06}, "agreement": "The slab's 4 methods with dispersion disagree on the sign, and span 0.27 eV, or 150% of r²SCAN+rVV10's value. RPBE, without dispersion, has the opposite sign to r²SCAN+rVV10.", "zero_point_term_to_add_eV": {"r²SCAN+rVV10": 0.06}}, {"quantity": "reaction energy", "definition": "The energy of the products apart less that of the reactants apart. It's negative where the step releases energy. The surface after was relaxed from this path's end, and may not be in its lowest form.", "eV": {"r²SCAN+rVV10": -0.61, "CCSD(T) on a cluster": -0.42, "HSE06-D3(BJ)": -0.4, "rev-vdW-DF2": -0.63, "RPBE": -0.63, "ωB97M-V": -0.38}, "agreement": "The slab's 4 methods with dispersion agree on the sign, and span 0.25 eV, or 41% of r²SCAN+rVV10's value. RPBE, without dispersion, has the same sign as r²SCAN+rVV10.", "zero_point_term_to_add_eV": {"r²SCAN+rVV10": -0.1}}, {"quantity": "reaction energy before anything leaves", "definition": "The energy of the path's end less that of the reactants apart.", "eV": {"r²SCAN+rVV10": -0.67, "CCSD(T) on a cluster": -0.49, "HSE06-D3(BJ)": -0.47, "rev-vdW-DF2": -0.69, "RPBE": -0.6, "ωB97M-V": -0.45}, "agreement": "The slab's 4 methods with dispersion agree on the sign, and span 0.24 eV, or 36% of r²SCAN+rVV10's value. RPBE, without dispersion, has the same sign as r²SCAN+rVV10.", "zero_point_term_to_add_eV": {"r²SCAN+rVV10": -0.05}}, {"quantity": "desorption energy of what leaves", "definition": "The energy of the products apart less that of the path's end. It includes the surface's relaxation afterwards, and no barrier to it was searched for.", "eV": {"r²SCAN+rVV10": 0.05, "CCSD(T) on a cluster": 0.07, "HSE06-D3(BJ)": 0.07, "rev-vdW-DF2": 0.06, "RPBE": -0.02, "ωB97M-V": 0.07}, "agreement": "The slab's 4 methods with dispersion agree on the sign, and span 0.02 eV.", "zero_point_term_to_add_eV": {"r²SCAN+rVV10": -0.05}}], "rate_constants": {"about": "log₁₀ of rates in s⁻¹ over one saddle at one site, by harmonic transition-state theory. Each takes its method's energies, and r²SCAN+rVV10's quantum vibrations of the atoms that the zero-point terms cover, with those under 50 cm⁻¹ raised to that. The spread is that of the methods with dispersion. It isn't the whole error, since tunnelling, other paths, anharmonic motion and the other atoms' entropy are left out. None is given where a barrier is too low for the theory, or from a molecule that the method binds by under 3kT. They haven't been checked against measurements, and aren't rates of growth or etching.", "tables": [{"of": "From the gas over the saddle. It's for a free site and an ideal gas at 1 Torr, and holds while adsorbed molecules mostly desorb again. None is given where they would mostly fill the site.", "rates": [{"celsius": 700, "log10_per_second": {"r²SCAN+rVV10": 5.2, "CCSD(T) on a cluster": 3.3, "HSE06-D3(BJ)": 4.3, "rev-vdW-DF2": null, "RPBE": 4.4, "ωB97M-V": 3.4}}, {"celsius": 900, "log10_per_second": {"r²SCAN+rVV10": 5.1, "CCSD(T) on a cluster": 3.6, "HSE06-D3(BJ)": 4.4, "rev-vdW-DF2": 5.4, "RPBE": 4.5, "ωB97M-V": 3.7}, "spread_in_decades": 1.8}, {"celsius": 1100, "log10_per_second": {"r²SCAN+rVV10": 5.1, "CCSD(T) on a cluster": 3.8, "HSE06-D3(BJ)": 4.4, "rev-vdW-DF2": 5.3, "RPBE": 4.6, "ωB97M-V": 3.8}, "spread_in_decades": 1.5}]}]}, "notes": ["Where two minima follow each other on the path, the saddle between them wasn't located. They can differ in conformation or in bonding.", "In the potential, 5 of the 9 paths that were found reached the product with no saddle."], "states": {"about": "All of these are r²SCAN+rVV10's, unless a key names another method. An atom's number is its place in the cell, and a bonded neighbour is any atom within about 1.3 times the sum of the covalent radii, which at a saddle can be a mere contact. Energies count from the surface before the step, with any arriving gas far away. An imaginary wavenumber is from DFT's curvature along a direction that the optimiser's model gave, so its size is a lower limit. Stiff vibrations are the harmonic ones above 1300 cm⁻¹, of the atoms around the reacting bonds alone. Atoms' moments are Hirshfeld's. A slab's gap and edges are those of the whole thin slab at its k-points, surface states and underside included, so they aren't the material's own. Those points omit Γ, so they can overstate even the slab's gap, and serve only to compare states. Where a molecule has no bound empty level, its LUMO is a state of its box. The dipole is the whole cell's, and is positive where its positive end is on top.", "in_order": [{"state": "the surface before the step", "is": "a minimum", "lengths_Å": {"C144–H147": 1.09}, "stiff_vibrations_per_cm": [1422, 1493, 1528, 3024, 3070, 3185], "bonded_neighbours_Å": {"C144": "H145 1.08, H146 1.09, H147 1.09, C11 1.58", "H147": "C144 1.09"}, "bader_charges_e": {"C144": 0.02, "H147": -0.02}, "gap_eV": {"r²SCAN+rVV10": 3.37, "HSE06-D3(BJ)": 3.85}, "band_edges_from_the_vacuum_eV": {"r²SCAN+rVV10": {"highest_filled": -4.02, "lowest_empty": -0.65}, "HSE06-D3(BJ)": {"highest_filled": -4.51, "lowest_empty": -0.66}}, "dipole_e_Å": -0.02}, {"state": "the arriving gas", "is": "an atom of H", "bonded_neighbours_Å": {"H148": "none"}, "bader_charges_e": {"H148": 0.0}, "moments_muB": {"molecule": 1.0, "H148": 1.0}}, {"state": "the path's start", "is": "a minimum", "energy_eV": -0.04, "lengths_Å": {"H148–H147": 2.12, "C144–H147": 1.1}}, {"state": "intermediate 1", "is": "a minimum", "energy_eV": -0.18, "lengths_Å": {"H148–H147": 2.24, "C144–H147": 1.1}, "stiff_vibrations_per_cm": [1415, 1493, 1506, 2993, 3108, 3149], "bonded_neighbours_Å": {"C144": "H145 1.09, H146 1.09, H147 1.10, C11 1.57", "H147": "C144 1.10", "H148": "none"}, "bader_charges_e": {"C144": 0.03, "H147": -0.02, "H148": -0.06}, "moments_muB": {"cell": 1.0, "H148": 0.69}, "gap_eV": {"r²SCAN+rVV10": 1.21, "HSE06-D3(BJ)": 2.1}, "dipole_e_Å": -0.14}, {"state": "the saddle", "is": "a saddle", "energy_eV": -0.05, "lengths_Å": {"H148–H147": 0.98, "C144–H147": 1.31}, "angles_deg": {"C144–H147–H148": 179}, "imaginary_wavenumber_per_cm": 1125, "stiff_vibrations_per_cm": [1305, 1434, 1451, 3114, 3188], "bonded_neighbours_Å": {"C144": "H145 1.08, H146 1.08, H147 1.31, C11 1.53", "H147": "H148 0.98, C144 1.31", "H148": "H147 0.98"}, "bader_charges_e": {"C144": -0.07, "H147": 0.08, "H148": -0.12}, "moments_muB": {"cell": 1.0, "H148": 0.4, "C144": 0.32}, "gap_eV": {"r²SCAN+rVV10": 1.64, "HSE06-D3(BJ)": 2.39}, "dipole_e_Å": -0.16}, {"state": "the path's end", "is": "a minimum", "energy_eV": -0.67, "lengths_Å": {"H148–H147": 0.74, "C144–H147": 2.94}, "stiff_vibrations_per_cm": [1469, 3120, 3208, 4380], "bonded_neighbours_Å": {"C144": "H146 1.08, H145 1.08, C11 1.50", "H147": "H148 0.74", "H148": "H147 0.74"}, "bader_charges_e": {"C144": -0.09, "H147": 0.0, "H148": -0.01}, "moments_muB": {"cell": 1.0, "C144": 0.64}, "gap_eV": {"r²SCAN+rVV10": 2.4, "HSE06-D3(BJ)": 3.14}, "dipole_e_Å": -0.06}, {"state": "the surface after the step", "is": "a minimum", "stiff_vibrations_per_cm": [1469, 3120, 3207], "bonded_neighbours_Å": {"C144": "H145 1.08, H146 1.08, C11 1.51"}, "bader_charges_e": {"C144": -0.09}, "moments_muB": {"cell": 1.0, "C144": 0.65}, "gap_eV": {"r²SCAN+rVV10": 2.44, "HSE06-D3(BJ)": 3.16}, "band_edges_from_the_vacuum_eV": {"r²SCAN+rVV10": {"highest_filled": -4.04, "lowest_empty": -1.6}, "HSE06-D3(BJ)": {"highest_filled": -4.51, "lowest_empty": -1.35}}, "dipole_e_Å": -0.06}, {"state": "the leaving gas", "is": "a molecule of H₂", "lengths_Å": {"H148–H147": 0.74}, "stiff_vibrations_per_cm": [4430], "bonded_neighbours_Å": {"H147": "H148 0.74", "H148": "H147 0.74"}, "bader_charges_e": {"H147": 0.0, "H148": 0.0}, "homo_lumo_gap_eV": {"r²SCAN+rVV10": 10.91, "HSE06-D3(BJ)": 11.49}}]}, "structures": {"about": "Positions in Å of the reacting groups and the atoms that hold them, with the vacuum along +z. The slab is periodic in its plane, so two bonded atoms may be printed a cell apart. The minima and saddles are r²SCAN+rVV10's.", "the path's start": "C11 5.03 3.52 10.72; C144 5.03 4.01 12.23; H145 5.05 5.06 12.45; H146 4.14 3.61 12.74; H147 5.89 3.58 12.75; H148 6.38 3.24 14.78", "the saddle": "C11 5.03 3.50 10.73; C144 5.03 3.96 12.19; H145 5.92 4.41 12.62; H146 4.13 4.39 12.62; H147 5.04 2.84 12.87; H148 5.06 1.99 13.36", "the path's end": "C11 5.03 3.52 10.71; C144 5.03 4.06 12.11; H145 5.95 4.07 12.69; H146 4.12 4.07 12.69; H147 5.03 1.67 13.84; H148 5.03 1.05 14.25"}, "run_times": ["relaxations with the learned potential PET-MAD and D3(BJ) (147 atoms): 55 s on 8 vCPUs (Intel Xeon).", "search for the step's paths with the learned potential PET-MAD and D3(BJ) (148 atoms): 2,620 s on 16 vCPUs (AMD EPYC).", "r²SCAN+rVV10 relaxation in our DFT code, with the learned potential PET-MAD choosing the steps, 4 runs (146 to 148 atoms): 51 to 282 s each on 16 vCPUs (AMD EPYC, Intel Xeon).", "r²SCAN+rVV10 single point in our DFT code, with a search for lower electronic states, 8 runs (146 to 148 atoms): 64 to 278 s each on 16 vCPUs (AMD EPYC, AMD EPYC 9755, Intel Xeon, Intel Xeon 6975P-C).", "r²SCAN+rVV10 relaxation of a molecule in our DFT code, with the learned potential PET-MAD choosing the steps, 2 runs (1 to 2 atoms): 14 to 35 s each on 8 vCPUs (AMD EPYC, Intel Xeon).", "r²SCAN+rVV10 single point of a molecule in our DFT code, with a search for lower electronic states, 2 runs (1 to 2 atoms): 23 to 34 s each on 8 vCPUs (AMD EPYC, Intel Xeon).", "r²SCAN+rVV10 search for saddles and their ends in our DFT code, with the learned potential PET-MAD choosing the steps (148 atoms): 8,448 s on 16 vCPUs (Intel Xeon).", "rev-vdW-DF2 single point of a molecule in our DFT code, with a search for lower electronic states, 2 runs (1 to 2 atoms): 9 to 10 s each on 8 vCPUs (AMD EPYC).", "RPBE single point of a molecule in our DFT code, with a search for lower electronic states, 2 runs (1 to 2 atoms): 7 to 10 s each on 8 vCPUs (AMD EPYC, Intel Xeon).", "HSE06-D3(BJ) single point of a molecule in our DFT code, with a search for lower electronic states, 2 runs (1 to 2 atoms): 8 s each on 8 vCPUs (AMD EPYC).", "ωB97M-V single point of a molecule in our DFT code, with a search for lower electronic states, 2 runs (1 to 2 atoms): 18 to 48 s each on 8 vCPUs (AMD EPYC, Intel Xeon).", "rev-vdW-DF2 single point in our DFT code, with a search for lower electronic states (147 atoms): 86 s on 16 vCPUs (Intel Xeon).", "RPBE single point in our DFT code, with a search for lower electronic states (147 atoms): 92 s on 16 vCPUs (Intel Xeon).", "HSE06-D3(BJ) single point in our DFT code, with a search for lower electronic states (147 atoms): 17 s on one H100.", "ωB97M-V single point in our DFT code, with a search for lower electronic states (147 atoms): 32 s on one H100.", "rev-vdW-DF2 single points on 4 structures in our DFT code, with a search for lower electronic states (148 atoms): 408 s on 16 vCPUs (Intel Xeon 6975P-C).", "RPBE single points on 4 structures in our DFT code, with a search for lower electronic states (148 atoms): 424 s on 16 vCPUs (Intel Xeon).", "HSE06-D3(BJ) single points on 4 structures in our DFT code, with a search for lower electronic states (148 atoms): 61 s on one H100.", "ωB97M-V single points on 4 structures in our DFT code, with a search for lower electronic states (148 atoms): 143 s on one H100.", "r²SCAN+rVV10 force constants by finite differences in our DFT code, 5 runs (146 to 148 atoms): 504 to 1,005 s each on 16 vCPUs (Intel Xeon, Intel Xeon 6975P-C).", "r²SCAN+rVV10 force constants by finite differences in our DFT code, 2 runs (1 to 2 atoms): 24 to 36 s each on 8 vCPUs (AMD EPYC, Intel Xeon).", "single points of a molecule or a capped cluster in HSE06-D3(BJ), ωB97M-V, r²SCAN+rVV10, in a triple-zeta basis, in our DFT code, 7 runs (1 to 9 atoms): 2 to 8 s each on 8 vCPUs (AMD EPYC, AMD EPYC 9755, Intel Xeon).", "CCSD(T) of a molecule or a capped cluster in a triple-zeta basis, with MP2 in a quadruple-zeta one, in our DFT code, 7 runs (1 to 9 atoms): 2 to 20 s each on 8 vCPUs (AMD EPYC, AMD EPYC 9755, Intel Xeon)."]}